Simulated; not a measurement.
{"series": "Ions by the loss of SH from MMe2(SH), in the gas", "what_changes": "the central atom, M", "about": "These values are gathered from the members' own records, and the series may have further members that aren't given here. A pair of members is compared in the methods that have both. The methods disagree on it if two put it in opposite orders, each by more than any stated margin, and it's otherwise too close to tell if one is within that margin. Signs are counted likewise. A percentage is null where the mean size is within the margin. Agreement between methods doesn't show that they're right.", "quantities": [{"quantity": "the threshold at 0 K of dissociative attachment, with the electron on what is lost, in eV", "methods_and_checks": ["A threshold is the least energy that an electron has to bring for the parts at rest, with no barrier or resonance calculated, and a negative one means that the step gives out energy. Single points in PySCF, in a triple-zeta basis with diffuse functions (quadruple zeta for CCSD(T)), on ωB97X-D3(BJ) structures, with a shared spin–orbit shift and, unless the value is vertical, zero-point energy. A member may never have been made. Each ion has the lowest form that any start reached. Other isomers weren't searched for, and may lie lower. Thresholds of attachment aren't checked against measurements."], "members": [{"member": "e⁻ + AlMe2(SH) → AlMe2 + SH⁻", "ωB97M-V": 2.02, "PBE0-D3(BJ)": 1.9, "r²SCAN-D4": 1.87, "B2GP-PLYP-D3(BJ)": 1.98, "CCSD(T)": 1.97}, {"member": "e⁻ + GaMe2(SH) → GaMe2 + SH⁻", "ωB97M-V": 1.54, "PBE0-D3(BJ)": 1.58, "r²SCAN-D4": 1.54, "B2GP-PLYP-D3(BJ)": 1.63, "CCSD(T)": 1.6}, {"member": "e⁻ + InMe2(SH) → InMe2 + SH⁻", "ωB97M-V": 1.16, "PBE0-D3(BJ)": 1.17, "r²SCAN-D4": 1.1, "B2GP-PLYP-D3(BJ)": 1.21, "CCSD(T)": 1.17}, {"member": "e⁻ + SiMe2(SH) → SiMe2 + SH⁻", "ωB97M-V": 0.48, "PBE0-D3(BJ)": 0.87, "r²SCAN-D4": 0.93, "B2GP-PLYP-D3(BJ)": 0.72, "CCSD(T)": 0.56}], "agreement": {"margin": 0.05, "all methods": {"on_each_member's_sign": {"agree": 4, "disagree": 0}, "on_each_pair's_order": {"agree": 6, "disagree": 0}}, "PBE0-D3(BJ) against ωB97M-V": {"on_each_member's_sign": {"agree": 4, "disagree": 0}, "on_each_pair's_order": {"agree": 6, "disagree": 0}, "mean_difference": 0.08, "mean_absolute_difference_as_percent_of_the_mean_size": 10.8, "mean_absolute_difference_in_changes_between_members_as_percent_of_their_mean_size": 31.2}, "r²SCAN-D4 against ωB97M-V": {"on_each_member's_sign": {"agree": 4, "disagree": 0}, "on_each_pair's_order": {"agree": 6, "disagree": 0}, "mean_difference": 0.06, "mean_absolute_difference_as_percent_of_the_mean_size": 12.7, "mean_absolute_difference_in_changes_between_members_as_percent_of_their_mean_size": 37.2}, "B2GP-PLYP-D3(BJ) against ωB97M-V": {"on_each_member's_sign": {"agree": 4, "disagree": 0}, "on_each_pair's_order": {"agree": 6, "disagree": 0}, "mean_difference": 0.085, "mean_absolute_difference_as_percent_of_the_mean_size": 8.1, "mean_absolute_difference_in_changes_between_members_as_percent_of_their_mean_size": 17.6}, "CCSD(T) against ωB97M-V": {"on_each_member's_sign": {"agree": 4, "disagree": 0}, "on_each_pair's_order": {"agree": 6, "disagree": 0}, "mean_difference": 0.025, "mean_absolute_difference_as_percent_of_the_mean_size": 3.8, "mean_absolute_difference_in_changes_between_members_as_percent_of_their_mean_size": 8.8}}}, {"quantity": "the threshold at 0 K of dissociative ionisation, in eV", "methods_and_checks": ["A threshold is the least energy that an electron has to bring for the parts at rest, with no barrier or resonance calculated, and a negative one means that the step gives out energy. Single points in PySCF, in a triple-zeta basis with diffuse functions (quadruple zeta for CCSD(T)), on ωB97X-D3(BJ) structures, with a shared spin–orbit shift and, unless the value is vertical, zero-point energy. A member may never have been made. Each ion has the lowest form that any start reached. Other isomers weren't searched for, and may lie lower. The check that follows covers only the members that are marked as within it. On 16 measured thresholds of dissociative ionisation (of halomethanes, three hydrides and three carbonyls), ωB97M-V is off by a mean of 0.25 eV (2.1%), which passes the limit of 3% that was set beforehand, as do its trends."], "members": [{"member": "e⁻ + AlMe2(SH) → AlMe2⁺ + SH + 2 e⁻", "ωB97M-V": 10.28, "PBE0-D3(BJ)": 10.29, "r²SCAN-D4": 10.34, "B2GP-PLYP-D3(BJ)": 10.26, "CCSD(T)": 10.39}, {"member": "e⁻ + GaMe2(SH) → GaMe2⁺ + SH + 2 e⁻", "ωB97M-V": 9.69, "PBE0-D3(BJ)": 9.68, "r²SCAN-D4": 9.75, "B2GP-PLYP-D3(BJ)": 9.69, "CCSD(T)": 9.81}, {"member": "e⁻ + InMe2(SH) → InMe2⁺ + SH + 2 e⁻", "ωB97M-V": 9.24, "PBE0-D3(BJ)": 9.17, "r²SCAN-D4": 9.21, "B2GP-PLYP-D3(BJ)": 9.18, "CCSD(T)": 9.27}, {"member": "e⁻ + SiMe2(SH) → SiMe2⁺ + SH + 2 e⁻", "ωB97M-V": 10.49, "PBE0-D3(BJ)": 10.62, "r²SCAN-D4": 10.61, "B2GP-PLYP-D3(BJ)": 10.53, "CCSD(T)": 10.65}], "agreement": {"margin": 0.05, "all methods": {"on_each_member's_sign": {"agree": 4, "disagree": 0}, "on_each_pair's_order": {"agree": 6, "disagree": 0}}, "PBE0-D3(BJ) against ωB97M-V": {"on_each_member's_sign": {"agree": 4, "disagree": 0}, "on_each_pair's_order": {"agree": 6, "disagree": 0}, "mean_difference": 0.015, "mean_absolute_difference_as_percent_of_the_mean_size": 0.6, "mean_absolute_difference_in_changes_between_members_as_percent_of_their_mean_size": 14.3}, "r²SCAN-D4 against ωB97M-V": {"on_each_member's_sign": {"agree": 4, "disagree": 0}, "on_each_pair's_order": {"agree": 6, "disagree": 0}, "mean_difference": 0.0525, "mean_absolute_difference_as_percent_of_the_mean_size": 0.7, "mean_absolute_difference_in_changes_between_members_as_percent_of_their_mean_size": 10.4}, "B2GP-PLYP-D3(BJ) against ωB97M-V": {"on_each_member's_sign": {"agree": 4, "disagree": 0}, "on_each_pair's_order": {"agree": 6, "disagree": 0}, "mean_difference": -0.01, "mean_absolute_difference_as_percent_of_the_mean_size": 0.3, "mean_absolute_difference_in_changes_between_members_as_percent_of_their_mean_size": 7.4}, "CCSD(T) against ωB97M-V": {"on_each_member's_sign": {"agree": 4, "disagree": 0}, "on_each_pair's_order": {"agree": 6, "disagree": 0}, "mean_difference": 0.105, "mean_absolute_difference_as_percent_of_the_mean_size": 1.1, "mean_absolute_difference_in_changes_between_members_as_percent_of_their_mean_size": 9.2}}}, {"quantity": "the threshold at 0 K of dissociative attachment, with the electron on what remains, in eV", "methods_and_checks": ["A threshold is the least energy that an electron has to bring for the parts at rest, with no barrier or resonance calculated, and a negative one means that the step gives out energy. Single points in PySCF, in a triple-zeta basis with diffuse functions (quadruple zeta for CCSD(T)), on ωB97X-D3(BJ) structures, with a shared spin–orbit shift and, unless the value is vertical, zero-point energy. A member may never have been made. Each ion has the lowest form that any start reached. Other isomers weren't searched for, and may lie lower. Thresholds of attachment aren't checked against measurements."], "members": [{"member": "e⁻ + AlMe2(SH) → AlMe2⁻ + SH", "ωB97M-V": 3.35, "PBE0-D3(BJ)": 3.32, "r²SCAN-D4": 3.36, "B2GP-PLYP-D3(BJ)": 3.35, "CCSD(T)": 3.24}, {"member": "e⁻ + GaMe2(SH) → GaMe2⁻ + SH", "ωB97M-V": 2.83, "PBE0-D3(BJ)": 2.89, "r²SCAN-D4": 2.86, "B2GP-PLYP-D3(BJ)": 2.88, "CCSD(T)": 2.8}, {"member": "e⁻ + InMe2(SH) → InMe2⁻ + SH", "ωB97M-V": 2.2, "PBE0-D3(BJ)": 2.21, "r²SCAN-D4": 2.14, "B2GP-PLYP-D3(BJ)": 2.16, "CCSD(T)": 2.1}, {"member": "e⁻ + SiMe2(SH) → SiMe2⁻ + SH", "ωB97M-V": 2.42, "PBE0-D3(BJ)": 2.51, "r²SCAN-D4": 2.48, "B2GP-PLYP-D3(BJ)": 2.48, "CCSD(T)": 2.36}], "agreement": {"margin": 0.05, "all methods": {"on_each_member's_sign": {"agree": 4, "disagree": 0}, "on_each_pair's_order": {"agree": 6, "disagree": 0}}, "PBE0-D3(BJ) against ωB97M-V": {"on_each_member's_sign": {"agree": 4, "disagree": 0}, "on_each_pair's_order": {"agree": 6, "disagree": 0}, "mean_difference": 0.0325, "mean_absolute_difference_as_percent_of_the_mean_size": 1.8, "mean_absolute_difference_in_changes_between_members_as_percent_of_their_mean_size": 10.6}, "r²SCAN-D4 against ωB97M-V": {"on_each_member's_sign": {"agree": 4, "disagree": 0}, "on_each_pair's_order": {"agree": 6, "disagree": 0}, "mean_difference": 0.01, "mean_absolute_difference_as_percent_of_the_mean_size": 1.5, "mean_absolute_difference_in_changes_between_members_as_percent_of_their_mean_size": 9.8}, "B2GP-PLYP-D3(BJ) against ωB97M-V": {"on_each_member's_sign": {"agree": 4, "disagree": 0}, "on_each_pair's_order": {"agree": 6, "disagree": 0}, "mean_difference": 0.0175, "mean_absolute_difference_as_percent_of_the_mean_size": 1.4, "mean_absolute_difference_in_changes_between_members_as_percent_of_their_mean_size": 9.1}, "CCSD(T) against ωB97M-V": {"on_each_member's_sign": {"agree": 4, "disagree": 0}, "on_each_pair's_order": {"agree": 6, "disagree": 0}, "mean_difference": -0.075, "mean_absolute_difference_as_percent_of_the_mean_size": 2.8, "mean_absolute_difference_in_changes_between_members_as_percent_of_their_mean_size": 7.3}}}]}